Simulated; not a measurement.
{"formula": "HgCd2Te2Se", "space_group": "Cmc2_1", "property": "point defect", "of": {"defect": "N on Te's site"}, "method": {"name": "r²SCAN+rVV10 supercell at one k-point, searched from several starting structures in PBEsol, corrected for its size, and set against HSE06's band edges", "program": "VASP 6.6.1, with our DFT code for the band edges and the permittivity, and pydefect 0.10.1 for the correction", "known_error": "Twenty-four acceptors' levels were 0.26 eV from measured ones on average, and mostly too deep; formation energies were 0.5 eV off for Schottky and Frenkel pairs, nearly all in halides, and a like calculation of neutral oxygen vacancies was 0.8 eV off."}, "notes": ["Charges from +1 to −1 were calculated, in a supercell of 48 atoms whose images lie 10.8 Å apart. There, at one mean-value k-point, away from Γ, VASP relaxed eight defect structures with PBEsol, and then, with r²SCAN+rVV10, the best at each charge that the defect held. A relaxation stops, often at its first step in the second functional, once it is predicted to gain under 4 meV more in the first or 8 meV in the second, and that gain is counted. One that runs out of steps may have up to 50 meV left. The size correction (after Kumagai and Oba) uses a static permittivity of 12.6 to 13.7 by axis.", "N₂ is taken as no richer than at 1000 K and 1 bar, and all else is at 0 K.", "Only the nearest neighbours are listed, so longer bonds may be left out.", "The remaining notes are on the crystal's structure and ground state.", "Without spin–orbit coupling, a narrow gap in r²SCAN+rVV10 of a compound of Sb, Te, Hg or Tl can be too wide as well as too narrow.", "With spin–orbit coupling a gap in r²SCAN+rVV10 is usually too narrow, so it needn't be nearer the real one than the gap without."], "caution": "Some of these results are doubtful; see the notes after them.", "structure": {"cell": {"a": 13.528, "b": 7.801, "c": 7.404}, "sites": [["Hg", "4a", 0, 0.1631, 0], ["Cd", "8b", 0.158, 0.3232, 0.4751], ["Te", "8b", 0.1656, 0.3336, 0.8561], ["Se", "4a", 0, 0.1575, 0.361]], "relaxed_in": "r²SCAN+rVV10", "starting_structure": "a calculated one from the Alexandria database"}, "values": {"host_band_gap_eV": 1.01, "stable_charges": [0, -1], "transition_levels": [{"charges": "0/-1", "above_valence_band_eV": 0.03, "below_conduction_band_eV": 0.98, "kind": "shallow acceptor"}], "formation_energy_with_fermi_level_at_valence_band_top_eV": {"0": 4.24, "-1": 4.27}, "formation_energy_with_fermi_level_in_mid_gap_eV": 3.76, "growth_for_these_energies": {"favours_the_defect": "most", "chemical_potentials_from_elements_at_0_K_eV": {"N": -1.03, "Te": -0.32}, "in_equilibrium_with": ["the phases into which the crystal would decompose, in its place", "elemental Hg", "N₂ gas at 1000 K and 1 bar", "solid HgTe from the Materials Project"]}}, "ground_state": {"method": "r²SCAN+rVV10", "program": "our DFT code", "energy_above_hull_meV_per_atom": 35, "magnetic_order": "none"}, "notes_on_the_results": {"notes": ["Aligned by the mean electrostatic potential, HSE06's valence-band top lies 0.22 eV below r²SCAN+rVV10's, and its conduction-band bottom 0.21 eV above r²SCAN+rVV10's, whose gap is 0.57 eV with the supercell's settings. These values leave out spin–orbit coupling, which narrows the ground state's gap by 0.19 eV. Unless it is said below, a deep level stays put while those edges move, so its depth changes by that edge's shift.", "The level (0/−1) is shallow: no deeper state of its hole was found by a search that began in PBEsol, and a hydrogen-like model with a calculated band mass of 0.36 free-electron masses binds it by roughly 0.028 eV.", "At a charge of −1, it has 1 Hg at 2.19 Å and 3 Cd at 2.21 Å, where Te had 1 Hg at 2.81 Å and 3 Cd at 2.82 Å.", "These energies put the crystal 35 meV per atom above its competing phases of other formulas, so it is taken as level with them, which narrows the chemical potentials' range or fixes them."]}, "run_times": {"this_property": ["Our DFT code, r²SCAN single point, 2 runs (12 atoms): 14 s (3×3×3 k-mesh) and 35 s (5×5×5 k-mesh) on 4 vCPUs (AMD EPYC).", "Our DFT code, r²SCAN single point with band energies (12 atoms, 72 k-points, bands at 76 k-points): 23 s on 16 vCPUs (AMD EPYC).", "Our DFT code, r²SCAN single point with band energies (12 atoms, 72 k-points, bands at 4 k-points): 23 s on 4 vCPUs (AMD EPYC).", "Our DFT code, HSE06 single point (12 atoms, 36 k-points): 2.3 min on 16 vCPUs (AMD EPYC).", "Our DFT code, r²SCAN single point with band energies (12 atoms, 60 k-points, bands at 4 k-points): 24 s on 4 vCPUs (AMD EPYC).", "Our DFT code, r²SCAN DFPT Γ-point phonons, permittivity and Born charges with their ground state (12 atoms, 5×5×5 k-mesh, further k-points of its own for the field's response): 3.7 min on 16 vCPUs (AMD EPYC).", "pydefect, finite-size charge corrections, 7 runs: 2 s each on 4 vCPUs (AMD EPYC), summing to 14 s.", "Its runs, timed or not, include those on the perfect crystal, and any on an element, but not those behind its hull of competing phases."]}}